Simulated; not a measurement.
{"formula": "LaZnPO", "space_group": "P4/nmm", "property": "Bader charges", "method": {"name": "r²SCAN, with Bader's analysis of the density", "program": "our DFT code", "known_error": "In our tests on over 100 crystals, our DFT code's and VASP's mean charges of an element differed by 0.01 e in the median, and by about 0.3 e at most, in perchlorates, where our DFT code's match a calculation with all the electrons."}, "notes": ["A Bader charge is not an oxidation state: in a salt it's usually smaller, and in an alloy it also counts how the atoms share the space.", "Our own script averages the atoms' charges, and gives any maximum of the density on a bond between two like atoms of a non-metal or metalloid to those atoms."], "structure": {"origin_choice": 2, "cell": {"a": 4.028, "c": 8.942}, "sites": [["La", "2c", 0.25, 0.25, 0.3608], ["Zn", "2a", 0.75, 0.25, 0], ["P", "2c", 0.25, 0.25, 0.8388], ["O", "2b", 0.75, 0.25, 0.5]], "relaxed_in": "r²SCAN", "starting_structure": "a calculated one from the Materials Project"}, "values": {"mean_charges_e": {"La": 2.03, "Zn": 0.6, "P": -1.29, "O": -1.34}, "mean_basin_volumes_Å3": {"La": 19.6, "Zn": 13.4, "P": 26.4, "O": 13.1}}, "ground_state": {"method": "r²SCAN", "program": "our DFT code", "energy_above_hull_meV_per_atom": 0, "magnetic_order": "none"}, "notes_on_the_results": {"notes": ["The remaining notes are on the crystal's structure and ground state.", "At its size, the gap in r²SCAN is typically 20 to 40% too narrow, by our tests, and can be under half the real one."]}, "run_times": {"this_property": ["Our DFT code, r²SCAN single point with Bader charges (8 atoms, 294 k-points): 14 s on 4 vCPUs (AMD EPYC)."]}}